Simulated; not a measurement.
{"formula": "SrBr2·6H2O", "space_group": "P321", "property": "piezoelectric response", "method": {"name": "r²SCAN+rVV10, from the Berry phases and stresses of strained cells, the Born charges and the vibrations at Γ, at 0 K, with the response to a field in r²SCAN", "program": "dft", "known_error": "In our tests of r²SCAN on three crystals like wurtzite, d₃₃ was 2 to 20% from the measured one, and a soft crystal's coefficients, or those whose electrons' and atoms' parts largely cancel, can be much further off."}, "notes": ["The H nuclei's zero-point motion is left out, and can change the response greatly where a hydrogen bond is short or a group of atoms turns easily.", "The coefficients are the independent ones of one domain, in Voigt's notation, with x along a and y in the plane of a and b. e is for a held strain, and d for a free crystal. Both change sign in the inverted crystal.", "The remaining notes are on the crystal's structure and ground state.", "The gap in r²SCAN+rVV10 is typically 20 to 30% too narrow, by our tests."], "caution": "Some of these results are doubtful; see the notes after them.", "values": {"largest_longitudinal_e_C_per_m2": 0.01, "largest_longitudinal_d_pC_per_N": 0.3, "largest_shear_d_pC_per_N": 3.0, "size_of_hydrostatic_d_pC_per_N": 0.0, "largest_longitudinal_g_mV_m_per_N": 6.3, "largest_thickness_coupling_k2_percent": 0.0, "largest_shear_thickness_coupling_k2_percent": 0.1, "largest_clamped_film_e31f_C_per_m2": 0.04, "largest_harvesting_figure_GPa": 0.03, "e_C_per_m2": {"e11": 0.01, "e14": -0.03}, "d_pC_per_N": {"d11": 0.3, "d14": -2.9}, "elastic_constants_GPa": {"C11": 41.0, "C12": 25.4, "C13": 13.2, "C33": 32.6, "C44": 10.4, "C14": -0.7}}, "structure": {"cell": {"a": 8.149, "c": 4.067}, "sites": [["Sr", "1a", 0, 0, 0], ["O", "3e", 0.3135, 0, 0], ["O", "3f", 0.786, 0, 0.5], ["H", "6g", 0.0954, 0.4331, 0.9044], ["H", "6g", 0.1088, 0.767, 0.4789], ["Br", "2d", "1/3", "2/3", 0.5593]], "relaxed_in": "r²SCAN+rVV10", "starting_structure": "a measured one from the Crystallography Open Database"}, "ground_state": {"method": "r²SCAN+rVV10", "program": "dft", "energy_above_hull_meV_per_atom": 0, "magnetic_order": "none"}, "notes_on_the_results": {"notes": ["The longitudinal e is largest in size along a, at +0.01 C/m². Of that, −0.03 comes from the electrons with the atoms held, and +0.04 from the atoms' shifts.", "A plate's most nearly longitudinal thickness vibration has a coupling k² of under 0.1%, however the plate is cut. A shear thickness vibration's k² is up to 0.1%, with the normal along (x, y, z) = (0.00, −0.85, 0.53). Its motion is along (x, y, z) = (1.00, 0.00, 0.00), with an e of 0.02 C/m² in size and a stiffness at zero field of 9.2 GPa. The static permittivity along that normal is 6.2.", "In a film that its substrate holds in the plane, the transverse coefficient e₃₁,f, which is the charge on its faces for a stretch in the plane, is up to 0.04 C/m² in size, with the film's normal along a. The harvesting figure e₃₁,f²/ε is under 0.1 GPa.", "In size, the largest longitudinal d is 0.3 pC/N, along a. The largest voltage coefficient g of a plate with electrodes on its faces, which is d over the free crystal's permittivity, both along its normal, is 6.3 mV m/N, along a. The largest shear coefficient of any cut is 3.0 pC/N in size, with the field along (x, y, z) = (0.00, 1.00, 0.10), and the shear in the plane normal to the field. The crystal isn't polar, so an equal pressure on all sides gives no polarisation.", "No total e here reaches 0.1 C/m², and two programs' values can differ by 0.02 C/m², so e and the figures that follow from it are rough."]}, "run_times": {"this_property": ["r²SCAN+rVV10 finite-difference Γ-point phonons with their ground state (21 atoms, 45 k-points): 39 s on 16 vCPUs (AMD EPYC).", "r²SCAN DFPT permittivity and Born charges with their ground state (21 atoms, 45 k-points, further k-points of its own for the field's response): 10 s on 16 vCPUs (AMD EPYC).", "r²SCAN+rVV10 single point with Berry-phase polarisation, 5 runs (21 atoms, 54 k-points): 7 to 9 s each on 4 vCPUs (AMD EPYC), summing to 43 s.", "Together these used 16 vCPU-minutes."]}}